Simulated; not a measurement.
{"formula": "CuGaS2", "space_group": "I-42d", "property": "relaxed structure and ground state", "method": {"name": "r²SCAN", "program": "dft", "in_general": "The crystal is relaxed with density functional theory in a plane-wave PAW code, using r²SCAN, a meta-GGA functional, with spin. DFT starts from a learned potential's guess (PET-MAD or PET-OMat) where that lies near the starting structure, and from the starting structure too where the guess goes far. A few collinear magnetic orders are tried wherever a moment survives, and the relaxation keeps the starting symmetry unless such an order lowers it. All this is at 0 K, for perfectly ordered crystals, without zero-point energy, spin–orbit coupling, a Hubbard U or long-range dispersion forces."}, "structure": {"cell": {"a": 5.319, "c": 10.513}, "sites": [["Cu", "4a", 0, 0, 0], ["Ga", "4b", 0, 0, 0.5], ["S", "8d", 0.2501, 0.25, 0.125]], "relaxed_in": "r²SCAN", "starting_structure": "a measured one from the Crystallography Open Database", "before_relaxation": {"space_group": "I-42d", "cell": {"a": 5.347, "c": 10.474}, "sites": [["Cu", "4a", 0, 0, 0], ["Ga", "4b", 0, 0, 0.5], ["S", "8d", 0.2538, 0.25, 0.125]]}}, "values": {"volume_Å3_per_atom": 18.59, "density_g_per_cm3": 4.41, "formation_energy_eV_per_atom": -0.712, "cohesive_energy_eV_per_atom": 3.87, "band_gap_eV": 1.25, "least_direct_gap_eV": 1.25, "magnetic_order": "none"}, "measured": ["Measured at an unlisted temperature: a = 5.347 Å and c = 10.474 Å (Abrahams and Bernstein, The Journal of Chemical Physics, 1973; COD 9009886). The relaxed volume is 0.7% smaller. In the measured cell, the relaxed fractional coordinates put every atom within 0.02 Å of its measured place."], "notes_on_the_results": {"notes": ["Relaxed CuGaS₂: space group I-42d, 8 atoms in the primitive cell, 18.59 Å³ per atom, 4.41 g/cm³", "Neighbours: Cu has 4 S at 2.29 Å [CuS₄ tetrahedron]. Ga has 4 S at 2.29 Å [GaS₄ tetrahedron]. S has 2 Ga at 2.29 Å and 2 Cu at 2.29 Å. The shortest Cu–Cu distance is 3.74 Å, Cu–Ga 3.74 Å and Ga–Ga 3.74 Å.", "Formation energy: −0.712 eV per atom, from fcc Cu (space group Fm-3m), α-Ga (space group Cmce) and orthorhombic S₈ (space group Fddd).", "Magnetism: no moments survive from a start with parallel spins.", "Band gap (r²SCAN): 1.25 eV, direct, at Γ."]}, "run_times": {"this_calculation": ["r²SCAN single point, 2 runs (8 atoms): 5 s (245 k-points) and 11 s (75 k-points, spin-polarised) on 4 vCPUs.", "r²SCAN relaxation (8 atoms, 75 k-points, 4 steps): 11 s on 4 vCPUs (Intel Xeon 6975P-C).", "r²SCAN single point with band energies, 2 runs (8 atoms, 75 k-points): 4 s (bands at 3 k-points) and 11 s (bands at 61 k-points) on 4 vCPUs.", "Together these used 2.8 vCPU-minutes."]}}